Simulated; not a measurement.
{"formula": "RbFeP3O9", "space_group": "P1", "property": "band gap", "method": {"name": "HSE06, without phonons or spin–orbit coupling", "program": "dft", "known_error": "In our tests on 44 magnetic insulators of 3d metals, HSE06 missed the measured gap, mostly an edge of absorption, by 0.7 eV on average, and was usually too wide."}, "notes": ["Whether the gap is direct is judged in the zone of the magnetic cell, which is twice as large as the crystal's primitive cell and folds its bands.", "Excitations within a partly filled d shell can absorb light far below this gap.", "The remaining notes are on the crystal's structure and ground state.", "r²SCAN+U can choose the wrong magnetic order, or give one to a crystal that really has none.", "With a U, an order of the d orbitals can distort a crystal far more than it really does."], "caution": "The crystal's structure or ground state is in some doubt; see the notes after the results.", "structure": {"cell": {"a": 6.458, "b": 6.468, "c": 6.502, "alpha": 107.32, "beta": 107.39, "gamma": 107.46}, "sites": [["Rb", "1a", 0, 0, 0], ["Fe", "1a", 0.5057, 0.5053, 0.5075], ["P", "1a", 0.3997, 0.9854, 0.5443], ["P", "1a", 0.5429, 0.4014, 0.9858], ["P", "1a", 0.9835, 0.5427, 0.4009], ["O", "1a", 0.1251, 0.7904, 0.3913], ["O", "1a", 0.1435, 0.4212, 0.4433], ["O", "1a", 0.3889, 0.1283, 0.7889], ["O", "1a", 0.4166, 0.4402, 0.1404], ["O", "1a", 0.4416, 0.1421, 0.4199], ["O", "1a", 0.5599, 0.8663, 0.5986], ["O", "1a", 0.6025, 0.5646, 0.8716], ["O", "1a", 0.7884, 0.3878, 0.1292], ["O", "1a", 0.865, 0.5948, 0.5616]], "relaxed_in": "r²SCAN+U (U = 2.5 eV on Fe)", "starting_structure": "a guess, made by putting other elements into another crystal's structure, and relaxing or resizing it with learned potentials"}, "values": {"band_gap_eV": 3.97, "gap_type": "direct", "least_direct_gap_eV": 3.97, "sizes_of_the_largest_moments_within_atomic_spheres_μB": {"Fe": 3.51}}, "ground_state": {"method": "r²SCAN+U", "program": "dft", "energy_above_hull_meV_per_atom": 0, "band_gap_eV": 3.4, "magnetic_order": "antiferromagnetic"}, "notes_on_the_results": {"notes": ["The remaining notes are on the crystal's structure and ground state.", "The crystal's structure is within 0.1 Å of space group R3.", "The crystal's relaxation began in space group R3 with 14 atoms in the primitive cell, and didn't keep that symmetry."]}, "run_times": {"this_property": ["HSE06 single point with band energies (28 atoms, 12 k-points, bands at 6 k-points, spin-polarised): 71 s on 16 vCPUs (AMD EPYC)."]}}